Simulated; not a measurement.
{"formula": "Na2LiPaS4", "space_group": "P2/m", "property": "orbital make-up of the electronic states", "method": {"name": "r²SCAN, with Löwdin's projections of the states", "program": "our DFT code", "known_error": "In our tests on 61 crystals, our DFT code and VASP agreed within 0.05 eV on a centre and 1 point on a share nine times in ten, but another choice of orbitals often changes a share by 10 to 60% of itself, and typically moves a centre by 0.1 eV, or by 0.3 for an early metal's d and 0.7 for a metal's p."}, "notes": ["Our DFT code projects the states on free atoms' orbitals, made orthogonal by Löwdin's method, and our own script averages over energy, so counts and shares are approximate.", "A shell's centre is the mean energy of the middle 80% of its filled states, over all its element's atoms, and its marks are the means around their 10% and 90% points. Its count includes its share of the bonds, so a formally empty shell has one too.", "Energies are from the valence-band top, and states are counted down to −12 eV, or −17 for Pa 6d and S 3p. A shell may have gaps between its marks, so its centre is a mean and needn't be a level. Weight in a distant band can pull a mark far out, and the centre too.", "In reality the 5f states of Pa are much changed by spin–orbit coupling and by correlation, which are left out, so their figures are only a rough guide.", "The shares of the highest filled and the lowest empty state are means over any states that are degenerate with them. Those within 0.3 eV can differ, since a flatter band nearby can outweigh that state.", "The rest of the states lies in shells that aren't named, such as most elements' outer s, or in no orbital, as between the atoms. Most metals' empty p shells aren't projected on, so their neighbours' counts and shares take in part of that weight.", "The d shell of Pa is wide enough to take in part of the neighbours' states, so its weight in the filled states can be too high.", "The remaining notes are on the crystal's structure and ground state.", "Few compounds of Pa have been made, so a missing competing phase is likelier than usual.", "The gap in r²SCAN is typically 20 to 30% too narrow, by our tests.", "With spin–orbit coupling a gap in r²SCAN is usually too narrow, so it needn't be nearer the real one than the gap without."], "values": {"filled_shells": {"Pa 6d": {"electrons_per_atom": 2.8, "centre_eV": null, "lower_mark_eV": null, "upper_mark_eV": -1.2}, "Pa 5f": {"electrons_per_atom": 1.7, "centre_eV": -1.03, "lower_mark_eV": -3.1, "upper_mark_eV": -0.4}, "S 3p": {"electrons_per_atom": 4.7, "centre_eV": -1.52, "lower_mark_eV": -2.9, "upper_mark_eV": -0.3}}, "shares_within_0.3_eV_of_the_valence_band_top_percent": {"S 3p": 92, "Pa 5f": 4, "Pa 6d": 2, "the rest": 2}, "shares_within_0.3_eV_of_the_conduction_band_bottom_percent": {"Pa 5f": 93, "Pa 6d": 3, "S 3p": 2, "the rest": 2}, "shares_of_the_highest_filled_state_percent": {"S 3p": 94, "Pa 5f": 2, "Pa 6d": 2, "the rest": 2}, "shares_of_the_lowest_empty_state_percent": {"Pa 5f": 96, "S 3p": 1, "the rest": 3}}, "structure": {"cell": {"a": 6.57, "b": 4.038, "c": 6.88, "beta": 107.8}, "sites": [["Na", "1a", 0, 0, 0], ["Na", "1e", 0.5, 0.5, 0], ["Li", "1f", 0, 0.5, 0.5], ["Pa", "1g", 0.5, 0, 0.5], ["S", "2m", 0.2568, 0, 0.7258], ["S", "2n", 0.262, 0.5, 0.2789]], "relaxed_in": "r²SCAN", "starting_structure": "a calculated one from the Alexandria database"}, "ground_state": {"method": "r²SCAN", "program": "our DFT code", "energy_above_hull_meV_per_atom": 23, "magnetic_order": "none"}, "notes_on_the_results": {"notes": ["Part of Pa 6d lies far down, among the s bands, which pull its lower mark down to −11.5 eV, and can pull its centre too, which comes out at −3.95 eV, so neither is given as a value."]}, "run_times": {"this_property": ["Our DFT code, r²SCAN single point with density of states (8 atoms, 96 k-points, 1,134-point k-mesh for the density of states): 16 s on 16 vCPUs (Intel Xeon)."]}}